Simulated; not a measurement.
{"formula": "Na2Mn2CrO6", "space_group": "C2", "property": "a calculation that gave no result", "of": {"calculation": "magnetocrystalline anisotropy", "settings": {"functional": "r2SCAN", "self-consistent": false}}, "method": {"name": "magnetocrystalline anisotropy, for the crystal as relaxed in r²SCAN+U (U = 1.7 eV on Mn and 1 eV on Cr)", "program": "dft"}, "notes": ["The remaining notes are on the crystal's structure and ground state.", "In our tests on oxides, the gap in r²SCAN with a U missed measured ones by 0.5 eV on average, and was about as often too wide as too narrow.", "r²SCAN+U can choose the wrong magnetic order, or give one to a crystal that really has none.", "With a U, an order of the d orbitals can distort a crystal far more than it really does."], "structure": {"cell": {"a": 5.18, "b": 8.678, "c": 5.741, "beta": 108.85}, "sites": [["Na", "2a", 0, 0, 0], ["Na", "2a", 0, 0.3377, 0], ["Mn", "2b", 0, 0.5002, 0.5], ["Mn", "2b", 0, 0.8314, 0.5], ["Cr", "2b", 0, 0.1698, 0.5], ["O", "4c", 0.206, 0.3436, 0.6983], ["O", "4c", 0.2299, 0.6655, 0.6845], ["O", "4c", 0.2355, 0.9974, 0.6819]], "relaxed_in": "r²SCAN+U (U = 1.7 eV on Mn and 1 eV on Cr)", "starting_structure": "a calculated one from the Alexandria database"}, "ground_state": {"method": "r²SCAN+U", "program": "dft", "energy_above_hull_meV_per_atom": 17, "magnetic_order": "ferrimagnetic"}, "notes_on_the_results": {"notes": ["The anisotropy is not settled, since the spins' response to spin–orbit coupling comes out unstable. An unstable response may be the method's fault, or the calculated collinear order may be no minimum.", "The remaining notes are on the crystal's structure and ground state.", "The crystal's relaxation began in space group C2/m with 11 atoms in the primitive cell, and didn't keep that symmetry.", "Against the structure on which the magnetic orders were first compared, the lowest one's relaxation shifts atoms by up to 0.11 Å."]}, "run_times": {"this_calculation": ["r²SCAN single point with force-theorem magnetic anisotropy, stopped by an error, 3 runs (11 atoms, 84 k-points, spin-polarised): 32 to 61 s each on 16 vCPUs (Intel Xeon), summing to 2.4 min."]}}